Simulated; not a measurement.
{"material": "amorphous SiO₂/largely crystalline HfO₂ with an oxide layer of 50% Ga and 50% Zr", "family": "dipole layers between amorphous silica and largely crystalline hafnia", "design": {"dopant": "Zr", "codopant": "Ga", "share": 50}, "added_cations_1e14_per_cm2": {"Ga": 3.63, "Zr": 3.63}, "method": "Learned potentials made this structure. NEP89 quenched the two films, and PET-MAD relaxed them, and then, with every mass set to 25 u, melted the middle of the stack at 5000 K, held it at 3200 K for 4.5 ps, cooled it to 1400 K in 9 ps and then to 100 K, and relaxed it. r²SCAN at 500 eV (PAW, Γ point, dipole correction) then relaxed it for up to 12 steps, towards 0.12 eV/Å. Atoms tagged 0 stayed where the potentials put them, and those tagged 2 moved as one body. The undoped stacks' and crystalline oxides' values were calculated beforehand in the DFT code, with the same PAW files. A threshold shift is the vacuum step of a blank, which is the same stack with a layer of HfO₂, less this stack's.", "check_against_measurements": "This method missed its check: for six elements, differences between mean shifts were 0.32 V off, where 0.25 was allowed and predicting no change gives 0.44. That supports a large change's direction, and not its size. The other quantities are unchecked. No measured shift was compared for Ga. No measured shift was compared for Zr.", "limits": "There is no silicon channel, gate metal or fixed charge, and the layer was put at the interface by hand. The potentials have no explicit long-range electrostatics. PET-MAD's energies favour large dipoles more than r²SCAN's do, so it probably exaggerates differences between layers. The slab's free faces can set its gap. The melt's height is fixed by an assumed volume for each oxide, which the added thickness mostly repeats.", "note": "This is one small glass. Its step scatters from glass to glass by 0.6 to 1.2 V, depending on the layer, so only the mean of many is a prediction. A state's shares are as the DFT code divides it among the atoms, and another division would give other shares.", "zero_of_the_shifts": "The blank only adds HfO₂ to HfO₂, which should shift nothing, yet its vacuum step lies 0.26 ± 0.05 V from that of the stack with no layer, for an unknown cause. So the zero of these shifts is unsure by about that much, and those from the blank were mostly more negative than the measured ones.", "threshold_shift_of_all_cells_V": {"mean": 0.006, "standard_error": 0.062, "cells": 125, "mean_from_the_stack_with_no_layer": 0.278}, "r2SCAN": {"vacuum_step_hafnia_less_silica_eV": -1.7, "slab_gap_eV": 3.915, "highest_filled_state_shares": {"O": 0.95, "Si": 0.04, "Hf": 0.0, "Zr": 0.01, "Ga": 0.0}, "lowest_empty_state_shares": {"O": 0.47, "Si": 0.01, "Hf": 0.19, "Zr": 0.19, "Ga": 0.15}, "threshold_shift_V": 0.349, "largest_force_left_eV_per_angstrom": 0.087, "dopants": {"Ga": {"effective_coordination_number": 4.33, "oxygen_bond_angstrom": 1.89, "share_of_its_oxygens_on_Si": 0.06, "share_of_its_oxygens_on_Hf": 0.75}, "Zr": {"effective_coordination_number": 4.75, "oxygen_bond_angstrom": 2.057, "share_of_its_oxygens_on_Si": 0.53, "share_of_its_oxygens_on_Hf": 0.29}}, "Si_O_Si_bridges": 43, "oxygens_on_one_Si": 10, "O_O_bonds": 0}, "structure_from_the_learned_potentials": {"cell_angstrom": [10.5, 10.5, 29.0], "elements": "O O O O Si O O Si O Si O Si O O O O O Si Si O O Si Si Si O Si O O O Si O O O Si Si O O O Si O Si O O Si O Si O O Si O O O O O Si O O O O O O Si O Si Si O O O Si O O Si O O Hf O O O O O Hf O Hf Hf O O O Hf Hf O Hf Hf O O Hf Hf O O O O O O O O O Hf O O Hf Hf O O O O O O O Hf O O O Hf Hf Hf O Hf Hf O O O Hf O O O Hf O O O Hf O Hf O Hf O Zr O O O Zr O O O O O Ga Zr O O O Zr O Ga Ga Ga O O", "tags": "1110101011001110101010100111111101010000011100000000000110011100111100011122121222121121222221111111221212212122121121211121112222122112211121221111111111111111111111", "positions_angstrom": [[4.486, 6.056, 12.916], [7.841, 7.92, 10.124], [9.817, 2.543, 12.17], [5.884, 2.443, 5.684], [10.102, 2.535, 13.756], [0.564, 1.267, 5.599], [6.82, 1.24, 12.693], [8.22, 1.629, 8.484], [8.971, 5.863, 9.067], [3.679, 3.537, 10.723], [4.979, 0.571, 7.45], [3.121, 4.092, 7.867], [6.922, 6.117, 11.886], [0.586, 9.307, 9.947], [9.524, 6.379, 11.526], [8.508, 2.124, 5.445], [8.141, 8.309, 12.788], [9.2, 8.319, 6.062], [1.448, 8.123, 9.203], [8.0, 7.351, 5.456], [5.772, 0.84, 10.125], [5.835, 0.018, 8.703], [8.095, 7.202, 11.624], [1.862, 1.843, 8.962], [3.276, 1.653, 5.816], [4.394, 7.816, 9.242], [8.629, 2.167, 9.937], [3.274, 4.614, 9.405], [0.013, 4.15, 10.217], [10.147, 5.749, 10.152], [0.506, 3.304, 19.844], [0.909, 6.664, 9.686], [7.012, 6.582, 7.733], [5.359, 5.822, 11.547], [3.934, 6.487, 6.354], [2.954, 8.368, 9.728], [9.583, 1.3, 7.681], [5.411, 6.386, 5.66], [4.66, 1.943, 6.634], [0.157, 7.94, 5.412], [6.974, 6.236, 6.131], [1.401, 6.47, 15.261], [3.114, 2.121, 9.92], [9.977, 2.69, 10.636], [1.915, 0.639, 7.87], [9.534, 1.0, 6.078], [1.792, 3.168, 7.999], [2.84, 7.321, 5.495], [8.152, 7.243, 8.693], [7.395, 0.229, 8.296], [2.162, 9.77, 5.609], [4.149, 7.168, 7.796], [7.429, 4.682, 5.813], [3.195, 5.057, 6.579], [1.643, 8.293, 5.992], [4.774, 10.067, 12.182], [4.97, 6.898, 10.402], [9.048, 9.944, 5.81], [7.467, 2.858, 7.726], [4.44, 2.19, 11.958], [3.366, 0.753, 14.058], [5.522, 0.976, 11.748], [4.41, 3.12, 7.723], [1.981, 0.748, 6.224], [3.353, 10.064, 12.976], [0.643, 1.468, 10.167], [5.457, 8.995, 8.949], [9.144, 1.312, 14.334], [7.337, 3.072, 6.118], [9.196, 7.953, 7.664], [1.437, 8.235, 7.589], [0.736, 10.337, 11.182], [5.83, 6.656, 18.123], [0.432, 9.269, 19.935], [2.193, 0.518, 23.16], [0.44, 6.916, 23.584], [5.279, 3.824, 17.744], [2.196, 9.764, 21.576], [7.167, 3.325, 19.818], [5.694, 9.772, 21.572], [9.192, 0.519, 23.158], [5.693, 7.245, 21.773], [9.462, 4.948, 19.521], [5.693, 0.522, 23.156], [7.344, 8.519, 20.008], [7.37, 0.596, 19.731], [5.693, 1.995, 21.766], [7.599, 2.038, 18.298], [7.444, 8.358, 22.056], [7.444, 4.476, 23.529], [5.693, 5.771, 23.161], [0.444, 3.104, 22.058], [3.944, 4.475, 23.532], [0.597, 5.943, 19.682], [8.851, 4.297, 16.087], [0.52, 2.357, 18.04], [7.713, 5.871, 19.42], [9.102, 3.52, 18.098], [9.478, 0.952, 18.284], [4.024, 0.572, 19.723], [0.443, 4.474, 23.529], [9.194, 7.24, 21.763], [1.95, 8.431, 17.785], [7.446, 6.918, 23.583], [2.005, 0.931, 18.227], [7.444, 3.108, 22.055], [2.193, 7.237, 21.77], [9.757, 5.88, 17.034], [3.942, 8.356, 22.06], [0.259, 7.598, 16.742], [7.443, 9.726, 23.531], [0.442, 9.724, 23.526], [3.95, 5.919, 19.568], [2.193, 1.987, 21.768], [3.948, 8.521, 19.812], [7.167, 9.331, 17.793], [3.941, 6.917, 23.588], [5.782, 4.944, 19.445], [9.194, 1.99, 21.768], [1.188, 2.42, 13.984], [4.009, 3.356, 19.964], [2.267, 4.829, 19.448], [3.942, 3.108, 22.058], [3.854, 7.296, 17.91], [9.93, 8.775, 15.331], [2.287, 9.743, 19.35], [2.193, 5.768, 23.161], [5.692, 4.523, 21.574], [3.942, 1.667, 23.584], [3.944, 9.726, 23.533], [3.925, 2.088, 18.443], [7.442, 1.669, 23.581], [9.191, 9.768, 21.573], [2.186, 10.365, 11.838], [5.704, 9.906, 19.384], [9.194, 4.517, 21.572], [0.443, 1.665, 23.587], [9.315, 8.114, 18.179], [9.016, 9.759, 19.395], [4.637, 9.212, 17.455], [9.193, 5.77, 23.155], [4.343, 6.622, 15.916], [0.444, 8.354, 22.055], [2.195, 4.516, 21.576], [8.918, 9.757, 13.925], [6.952, 10.405, 15.053], [3.209, 4.375, 15.037], [7.141, 5.278, 15.719], [3.177, 2.73, 13.608], [7.616, 2.553, 16.245], [2.406, 3.376, 17.96], [5.386, 2.913, 14.684], [10.104, 10.223, 12.281], [2.664, 3.834, 11.979], [7.508, 7.477, 18.375], [3.231, 6.759, 14.278], [2.325, 5.861, 17.62], [0.455, 3.516, 16.403], [9.415, 3.91, 14.273], [5.356, 4.566, 15.834], [5.704, 1.102, 17.755], [1.772, 4.794, 16.171], [6.012, 10.016, 16.529], [6.953, 1.755, 14.516], [5.135, 4.328, 11.002], [3.094, 8.618, 13.686]]}, "structure_after_r2SCAN": {"cell_angstrom": [10.5, 10.5, 29.0], "elements": "O O O O Si O O Si O Si O Si O O O O O Si Si O O Si Si Si O Si O O O Si O O O Si Si O O O Si O Si O O Si O Si O O Si O O O O O Si O O O O O O Si O Si Si O O O Si O O Si O O Hf O O O O O Hf O Hf Hf O O O Hf Hf O Hf Hf O O Hf Hf O O O O O O O O O Hf O O Hf Hf O O O O O O O Hf O O O Hf Hf Hf O Hf Hf O O O Hf O O O Hf O O O Hf O Hf O Hf O Zr O O O Zr O O O O O Ga Zr O O O Zr O Ga Ga Ga O O", "tags": "1110101011001110101010100111111101010000011100000000000110011100111100011122121222121121222221111111221212212122121121211121112222122112211121221111111111111111111111", "positions_angstrom": [[4.62, 5.961, 12.972], [7.838, 7.947, 10.104], [9.917, 2.376, 12.089], [5.884, 2.443, 5.684], [10.102, 2.573, 13.67], [0.564, 1.267, 5.599], [6.798, 1.493, 12.461], [8.22, 1.629, 8.484], [8.974, 5.872, 9.082], [3.68, 3.6, 10.668], [4.979, 0.571, 7.45], [3.121, 4.092, 7.867], [6.986, 6.08, 11.811], [0.588, 9.323, 9.889], [9.557, 6.461, 11.526], [8.508, 2.124, 5.445], [8.049, 8.352, 12.746], [9.2, 8.319, 6.062], [1.453, 8.128, 9.192], [8.0, 7.351, 5.456], [5.729, 0.95, 10.026], [5.835, 0.018, 8.703], [8.1, 7.24, 11.601], [1.862, 1.843, 8.962], [3.276, 1.653, 5.816], [4.392, 7.812, 9.251], [8.604, 2.196, 9.928], [3.276, 4.666, 9.374], [-0.002, 4.181, 10.253], [10.152, 5.782, 10.164], [0.283, 3.608, 19.324], [0.928, 6.671, 9.693], [7.012, 6.582, 7.733], [5.418, 5.801, 11.53], [3.934, 6.487, 6.354], [2.953, 8.37, 9.74], [9.583, 1.3, 7.681], [5.411, 6.386, 5.66], [4.66, 1.943, 6.634], [0.157, 7.94, 5.412], [6.974, 6.236, 6.131], [1.127, 6.526, 14.821], [3.093, 2.171, 9.908], [9.969, 2.706, 10.585], [1.915, 0.639, 7.87], [9.534, 1.0, 6.078], [1.792, 3.168, 7.999], [2.84, 7.321, 5.495], [8.152, 7.243, 8.693], [7.395, 0.229, 8.296], [2.162, 9.77, 5.609], [4.149, 7.168, 7.796], [7.429, 4.682, 5.813], [3.195, 5.057, 6.579], [1.643, 8.293, 5.992], [4.759, 10.181, 12.077], [4.939, 6.911, 10.449], [9.048, 9.944, 5.81], [7.467, 2.858, 7.726], [4.362, 2.258, 11.863], [3.363, 0.784, 13.983], [5.472, 1.091, 11.618], [4.41, 3.12, 7.723], [1.981, 0.748, 6.224], [3.309, 10.161, 12.826], [0.606, 1.479, 10.072], [5.451, 9.006, 8.994], [9.315, 1.319, 14.338], [7.337, 3.072, 6.118], [9.196, 7.953, 7.664], [1.437, 8.235, 7.589], [0.688, 10.391, 11.089], [5.585, 6.901, 17.589], [0.194, 9.571, 19.413], [1.932, 0.788, 22.647], [0.18, 7.186, 23.072], [5.034, 4.124, 17.216], [1.936, 10.034, 21.063], [6.832, 3.544, 19.312], [5.433, 10.042, 21.06], [8.931, 0.789, 22.645], [5.433, 7.515, 21.26], [9.228, 5.28, 18.935], [5.432, 0.791, 22.644], [7.06, 8.76, 19.511], [7.124, 0.829, 19.262], [5.432, 2.265, 21.254], [7.338, 2.254, 17.851], [7.184, 8.628, 21.543], [7.183, 4.746, 23.017], [5.432, 6.041, 22.648], [0.184, 3.374, 21.545], [3.684, 4.745, 23.02], [0.362, 6.259, 19.287], [8.631, 4.483, 15.661], [0.24, 2.558, 17.591], [7.425, 6.107, 18.968], [8.818, 3.702, 17.674], [9.23, 1.166, 17.811], [3.803, 0.872, 19.214], [0.183, 4.744, 23.017], [8.933, 7.51, 21.251], [1.763, 8.725, 17.355], [7.186, 7.188, 23.07], [1.792, 1.24, 17.762], [7.183, 3.378, 21.543], [1.933, 7.507, 21.257], [9.505, 5.981, 16.836], [3.681, 8.626, 21.547], [0.147, 7.656, 16.512], [7.183, 9.996, 23.018], [0.181, 9.994, 23.014], [3.684, 6.184, 19.04], [1.933, 2.257, 21.256], [3.709, 8.805, 19.34], [6.958, 9.572, 17.307], [3.68, 7.187, 23.075], [5.52, 5.191, 18.93], [8.934, 2.26, 21.256], [1.188, 2.557, 13.928], [3.728, 3.626, 19.446], [1.992, 5.106, 18.98], [3.682, 3.377, 21.545], [3.592, 7.565, 17.444], [9.867, 8.854, 15.123], [2.066, 10.053, 18.881], [1.932, 6.037, 22.649], [5.432, 4.793, 21.062], [3.682, 1.937, 23.071], [3.684, 9.995, 23.02], [3.693, 2.382, 17.911], [7.182, 1.938, 23.069], [8.93, 10.038, 21.06], [2.14, 10.561, 11.729], [5.448, 10.162, 18.899], [8.934, 4.787, 21.059], [0.182, 1.935, 23.075], [9.078, 8.266, 17.794], [8.764, 9.984, 18.889], [4.401, 9.455, 17.006], [8.932, 6.04, 22.643], [3.986, 6.851, 15.505], [0.184, 8.623, 21.542], [1.935, 4.786, 21.064], [8.849, 9.881, 13.8], [6.792, 10.627, 14.678], [3.029, 4.557, 14.73], [7.0, 5.552, 15.248], [3.126, 2.81, 13.485], [7.437, 2.77, 15.784], [2.172, 3.702, 17.414], [5.152, 3.121, 14.406], [10.036, 10.204, 12.144], [2.666, 4.002, 11.899], [7.242, 7.714, 17.899], [2.919, 6.765, 13.834], [1.895, 6.22, 17.183], [0.168, 3.725, 16.002], [9.273, 3.958, 13.903], [5.169, 4.958, 15.308], [5.464, 1.355, 17.244], [1.581, 4.908, 15.826], [5.756, 10.229, 16.065], [6.684, 1.977, 14.234], [5.172, 4.337, 10.92], [2.967, 8.649, 13.33]]}, "run_times": ["melt and quench of 2 cells with the learned potential PET-MAD, 64 runs (166 atoms): 2,154 to 4,766 s each on 4 vCPUs (AMD EPYC, Intel Xeon).", "r²SCAN relaxation, 128 runs (166 atoms): 99 to 749 s each on 16 vCPUs (AMD EPYC, Intel Xeon).", "HSE06 single point, 4 runs (166 atoms): 464 to 892 s each on 16 vCPUs (AMD EPYC, Intel Xeon)."]}